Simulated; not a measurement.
{"formula": "BaAg2In3", "space_group": "Cmcm", "property": "optical response and colour of a metal", "method": {"name": "r²SCAN", "program": "dft", "known_error": "In our tests on 21 metals, its reflectance near 633 nm missed the measured one by 4 percentage points in the median, but by 19 to 28 in copper, TiN and AuAl₂, and in an earlier test by 38 in VN."}, "notes": ["The spectrum is that of independent particles, without local fields or spin–orbit coupling. The free electrons' damping isn't calculated, but taken as 0.1 eV. The transitions between bands are smeared by 0.1 eV, and their lifetimes, which would smooth peaks and dips, are left out.", "A reflectance is a flat surface's at normal incidence, and the colour is that of its mirror reflection in daylight. They and ε are means over polarisations. The film is free-standing and has that mean ε, and the sunlight is AM1.5G. The sphere is far smaller than the wavelength, and a value for a range is a mean over photon energy.", "r²SCAN puts the filled d bands of Ag too high, so any transitions from them begin too low, in a true metal by some tenths of an eV.", "The lowest plasmon is taken as the first energy at which ε₁ rises through zero with an ε₂ under 2, or under 5 if that zero is sharp. The strongest peak of energy loss can lie far higher. Over 8 eV ε₁ often grazes zero, so the plasmon can be many eV wide, and another zero could have counted. Its energy hasn't been tested against measurement."], "structure": {"cell": {"a": 11.668, "b": 9.395, "c": 5.732}, "sites": [["Ba", "4c", 0, 0.1709, 0.25], ["Ag", "8e", 0.2829, 0, 0], ["In", "4c", 0, 0.5659, 0.25], ["In", "8g", 0.1884, 0.7734, 0.25]], "relaxed_in": "r²SCAN", "starting_structure": "a calculated one from the Alexandria database"}, "values": {"unscreened_plasma_energy_of_free_electrons_eV": 2.72, "least_unscreened_plasma_energy_over_polarisations_eV": 1.89, "polarisation_of_plasmon_and_onset": "along c", "lowest_plasmon_eV": 9.95, "interband_onset_eV": null, "reflectance_percent": {"450 nm": 64, "550 nm": 62, "633 nm": 62, "650 nm": 62}, "permittivity_at_633_nm": {"ε1": -4.5, "ε2": 26}, "interband_ε2": {"0.5 eV": 34, "0.75 eV": 30, "1 eV": 49, "1.25 eV": 45, "1.5 eV": 36, "2 eV": 25, "3 eV": 12, "5 eV": 3.5}, "plasmonic_quality_−ε1/ε2_at_633_nm": 0.17, "colour_CIELAB": {"L*": 83, "a*": 0, "b*": -2, "C*": 2}, "sunlight_absorbed_by_an_opaque_piece_percent": 37, "daylight_through_a_10_nm_film_percent": 18, "width_of_hyperbolic_range_eV": 0.0, "absorption_of_a_small_sphere_in_water_um2_per_um3": {"400 to 700 nm": 13, "700 to 1350 nm": 3.5}, "mean_interband_ε2_from_800_to_2500_nm": 39}, "ground_state": {"method": "r²SCAN", "program": "dft", "energy_above_hull_meV_per_atom": 40, "magnetic_order": "none"}, "notes_on_the_results": {"notes": ["The free electrons' plasma energy is 2.72 eV (1.9 along a, 3.0 along b and 3.1 along c). The plasmon is given for light polarised along c, where the crystal conducts best. That polarisation's ε₁ first rises through zero at 0.49 eV, but with an ε₂ of 27 that is too damped to count as a plasmon. The lowest zero that is sharp, or has little loss, is the plasmon at 9.95 eV.", "Up to 8 eV, the mean ε₂ of the transitions between bands has a local peak of 52 at 1.1 eV. For light polarised along c, the ε₂ of the transitions between bands is already over 1 at 0.3 eV, the lowest energy that is looked at, so no onset is given. A clear window, in which it stays under 1 just above the plasmon, is looked for only where the plasmon lies under 5 eV.", "At 633 nm, depending on the polarisation, it reflects 64% along a, 60% along b and 60% along c, a contrast of 4 points.", "The absorption of a small sphere of it in water has no strong, clear peak between 0.5 and 5 eV, but rises to 154 μm² per μm³ by 5 eV. The sphere's plasmon needs ε₁ near −3.5 and a small ε₂.", "From 1.14 eV to 1.74 eV, ε₁ is negative for one polarisation and positive for another, and that is the widest of several such stretches. But to count as hyperbolic it has to be larger in size than ε₂ in both, and no such range is 0.05 eV wide. Within that stretch it comes nearest at 1.36 eV, where ε is −12 + 41i along a, 15 + 37i along b and −2.6 + 40i along c."]}, "run_times": {"this_property": ["r²SCAN single point with independent-particle optics (12 atoms, 200 k-points, 100-point k-mesh for the optics, 185 bands, k·p interpolation between the k-points): 1.7 min on 4 vCPUs (AMD EPYC)."]}}